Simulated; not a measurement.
{"formula": "Ti2NiIrCu2Ga2", "space_group": "P-4m2", "property": "Mössbauer parameters", "of": {"nucleus": "193Ir"}, "method": {"name": "r²SCAN", "program": "dft", "known_error": "These runs use's own PAW data, which differ from the ground state's."}, "notes": ["Spin–orbit coupling is left out, which can move the gradients at and beside Ir. In our tests it moved some heavy elements' by next to nothing, and Bi's in Bi₂Se₃ by over half."], "values": {"sites": {"Ir": {"isomer_shift_mm_per_s": 1.05, "quadrupole_splitting_mm_per_s": 0.08, "Vzz_1e21_V_per_m2": 0.49, "asymmetry": 0, "Vzz_axis": "along c"}}}, "structure": {"cell": {"a": 4.201, "c": 6.071}, "sites": [["Ti", "2g", 0, 0.5, 0.2459], ["Ni", "1a", 0, 0, 0], ["Ir", "1c", 0.5, 0.5, 0.5], ["Cu", "1b", 0.5, 0.5, 0], ["Cu", "1d", 0, 0, 0.5], ["Ga", "2g", 0, 0.5, 0.7634]], "relaxed_in": "r²SCAN", "starting_structure": "a calculated one from the Open Quantum Materials Database"}, "ground_state": {"method": "r²SCAN", "program": "dft", "energy_above_hull_meV_per_atom": 77, "magnetic_order": "none"}, "notes_on_the_results": {"notes": ["The parameters are for atoms at rest. Velocities are for the γ ray of 73 keV. The splitting has the sign of eQVzz, for the ground level's tabulated quadrupole moment Q of +751 mb (Stone, IAEA, INDC(NDS)-0833, 2021).", "By Löwdin's projections in the DFT code, Ir's d orbitals hold 8.08 electrons, and dxy + dx²−y² − (dxz + dyz)/2 − dz² is 0.00, with z along the axis of Vzz. These counts move charge from anions to cations, so they compare only between sites with like neighbours, and to about 0.03 electron. A positive imbalance makes Vzz more positive, but uneven p orbitals, which aren't counted, often outweigh it.", "The isomer shift is against Ir metal, from the density at the nucleus by a straight line that is fitted to the measured shifts of 7 sites. So few sites make the known error itself unsure, and five of them are complex ions, which we calculated in salts of our own choice."]}, "run_times": {"this_property": ["r²SCAN single point with electric field gradients (8 atoms, 3,528 k-points): 99 s on 4 vCPUs (Intel Xeon).", "r²SCAN single point with electric field gradients on a coarser k-mesh as a check (8 atoms, 1,694 k-points): 85 s on 4 vCPUs (Intel Xeon).", "r²SCAN single point (8 atoms, 810 k-points): 50 s on 4 vCPUs (AMD EPYC).", "Together these used 16 vCPU-minutes."]}}